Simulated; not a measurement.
{"subject": "A step of wet etching: the Si–Si bond of SiH₂(OH)–SiH₂OH, attacked in water by HO₂⁻, as an oxidant, with 3 further water molecules", "context": "The cluster is a free molecule that stands for one site of silicon, with no lattice to hold it. The etchant is met in the SC-1 clean. Clusters and etchants are crossed systematically, so this needn't be a workable etch, and one step's rate isn't a film's etch rate.", "cluster_smiles": "O[SiH2:1][SiH2:2]O", "etchant_smiles": "[O-:3][OH:4]", "numbered_atoms": "1 is the centre, 2 leaves it, and 3 or an atom like it attacks, and parts from 4. Protons on N, O, S and halogens are free to move, so the names are of the starting forms.", "total_charge": -1, "method": {"search": "A learned potential (OrbMol-v2), with a correction for the solvent that we fitted to DFT, searched at random for the complexes, intermediates and saddles, with protons passing directly or by way of the other molecules. It kept only paths on which the named etchant breaks the named bond, though a water may bind the centre too, and which leave the cluster's other bonds whole. So an attack by another of the molecules, on another bond or on a capping group may be faster. Most of that search ran on a quicker network that we taught to copy the potential, which then refined the lowest. All structures are closed shells, so no path by way of radicals, or of the solid's own electrons and holes, was searched.", "structures_and_vibrations": "B3LYP-D4 in PySCF, in a C-PCM continuum of water with SMD's radii (but at least 2 Å for metals), then converged the lowest candidates, followed each saddle downhill to both its ends by relaxations in short steps, and gave the vibrations, by differences of its forces. Its basis is def2-SVP on H to F, and def2-TZVP on heavier atoms without the main groups' f functions, with diffuse functions on N, chalcogens and halogens. Every structure, vibration and energy here is from DFT or beyond. ", "energies": "Final energies are single points by PySCF, in the def2-TZVPD basis with density fitting, in SMD's continuum of water at 25 °C, with SMD18's radii for Br and I and at least 2 Å for each metal. Elements past Kr have def2's scalar-relativistic core potentials, and there is no other relativity, no spin–orbit coupling and no counterpoise correction. The second continuum is C-PCM, with 1.2 times the van der Waals radii (1.32 Å for H, and at least 2.4 Å for metals) and no surface tensions. The values in a vacuum are on the same structures. There most ions with two or more negative charges don't bind their last electrons, which only the basis holds in. CCSD(T) is a composite estimate of its basis limit in a vacuum, with ωB97M-V's solvation energy added: Hartree–Fock in quadruple zeta, MP2's correlation extrapolated from triple and quadruple zeta (both by PySCF), and Psi4's DLPNO-CCSD(T) less its local MP2 in triple zeta, with its normal cut-offs, but for a tight one on pairs and looser ones on triples. The bases are jun-cc-pV(n+d)Z for H, B to F and Al to Cl, cc-pwCVnZ for the d block, and aug-cc-pwCVnZ less its highest diffuse shell for the heavier p block, with core potentials from Cu on. The d block's outer cores and the heavier p block's d shells are correlated, and other cores are frozen. On 14 small reactions of ours, the local approximation was 0.014 eV (0.6% of their mean size) from canonical CCSD(T) on average, and at most 0.04 eV (3%), and bound every complex a little too weakly.", "charges_and_bond_orders": "Charges, Wiberg's bond orders (both in intrinsic atomic orbitals) and frontier levels are ωB97M-V's in SMD. Atoms are numbered by their lines in that point's own structure, and angles are in degrees.", "free_energies": "A free energy adds to each method's energy the zero-point and thermal terms of a rigid rotor and harmonic oscillator, with Grimme's free-rotor entropy for soft modes, at 1 mol/L. Each state is the lowest arrangement that was found for it, with no symmetry number or entropy of conformers, so values are for one bond. Changes of conformer and of hydrogen bonds, the moves of protons away from an intermediate's centre or within the reactants' and products' complexes, and a metal's uptake of water are all taken to be fast.", "barriers_and_rates": "The barrier is the largest rise in free energy along the path, from the separate reactants, their complex, or any intermediate that is reached before that rise's top. B3LYP-D4, with estimated thermal terms, judges which minima off the path are so reached. But where such a minimum seemed deep enough to raise the barrier, and its way in lay within about 30 kJ/mol of that top, ωB97M-V at 25 °C settles it for all methods. Every method's barrier is along the path that is lowest by ωB97M-V, which needn't be its own lowest. Rates are Eyring's, with no tunnelling or recrossing. The continuum is that of pure water at 25 °C at every temperature, which is a rough stand-in for a hot or concentrated bath, and its own entropy is counted in the energy. Bringing molecules together costs a gas's entropy here, so a barrier from the separate reactants probably grows too fast with temperature, by roughly 15 kJ/mol in 100 K, and these rates give no reliable activation energy."}, "known_errors": "These calculations missed their check against measurements, in every method. On 31 measured rates of molecules in water, ωB97M-V's barriers are 13 kJ/mol (17%) off on average, which is over a hundredfold in rate. It orders 49 of 53 clearly different pairs of molecules' rates rightly, but its differences are about as far off as the measured ones are large. Against 19 etch rates of Si, Ge and their compounds, each taken as one site's barrier, it's 27 kJ/mol (30%) off, and orders only 16 of 21 clear pairs rightly, so it doesn't predict selectivities. Its 22 activation energies are 30 kJ/mol (51%) too low on average. No molecule tested an oxidation, fluoride's attack on Si, or any bond of Si or Ge but Si–O, and nothing tested HfO₂, ZrO₂, a low-k film or any III–V compound but AlN. For Si–Si and Si–H bonds, ωB97M-V's barriers are 4 kJ/mol (5%) off on average against five etch rates of silicon, in baths with no oxidant. In our oxidations by peroxides, ωB97M-V is on average 14 kJ/mol (about 12% of the barrier) above CCSD(T) at 100 highest saddles whose O–O is over 1.7 Å, by up to 49, but on average level with it at 292 shorter ones. So a barrier with a long O–O is probably too high, and its choice between two mechanisms with unlike O–O lengths is unreliable. The products' complex is the lowest oxidised form that was found, which may lie further steps beyond the last saddle. In our own tests, three new searches in place of the one, with an earlier and less thorough way of following them up, moved 102 barriers by 4 kJ/mol (6%) on average, 13 of them by over 10, and by at most 26. Converging and vibrating the structures again in a triple-zeta basis on every atom moved 21 smaller cases' barriers by 1.2 kJ/mol (1.4%) on average, and by at most 4. The forces leave out the grid's response. Adding it, on a finer grid, moved 34 structures' free energies by 0.3 kJ/mol on average (0.4% of a typical barrier), and by at most 3.", "separate_reactants": {"about": "The zero of every level is the cluster alone at 1 mol/L, and the etchant together with its waters at 1 mol/L, each in the continuum. The etchant's waters are arranged as in a further search, for forms with fewer hydrogen bonds, whose softer vibrations lower the free energy. ", "cluster": {"centre": "Si2", "centre's_charge": 0.86, "centre's_neighbours": [{"atoms": "Si2–Si3", "group": "SiH₂(O), which leaves", "length_ang": 2.352, "bond_order": 0.94, "charge": 0.82}, {"atoms": "Si2–O1", "group": "OH", "length_ang": 1.669, "bond_order": 0.75, "charge": -0.91, "hydrogen_bonds_accepted": 0, "angle_from_the_leaving_atom": 112}, {"atoms": "Si2–H6", "group": "H", "length_ang": 1.483, "bond_order": 0.93, "charge": -0.15, "angle_from_the_leaving_atom": 111}, {"atoms": "Si2–H7", "group": "H", "length_ang": 1.49, "bond_order": 0.9, "charge": -0.18, "angle_from_the_leaving_atom": 109}], "highest_filled_eV": -9.761, "lowest_empty_eV": 0.737}, "etchant_with_its_waters": {"molecules": "HO₂⁻ + 3 H₂O", "highest_filled_eV": -8.871, "imaginary_modes_counted_as_real_per_cm": ["54i"]}}, "mechanism": "oxidation in several steps", "lowest_path_found": [{"point": "the reactants' complex", "molecules": "Si₂H₅O₂⁻ + H₂O₂ + 3 H₂O", "free_energy_at_25_C_kJ_per_mol": {"ωB97M-V": -2.4, "PBE0-D3(BJ)": -11.2, "r²SCAN-D4": -13.7, "LC-ωPBE-D3(BJ)": -0.4, "CCSD(T)": -1.8, "ωB97M-V in C-PCM": -11.4}, "energy_without_thermal_terms_by_ωB97M-V_kJ_per_mol": -76.0, "centre": "Si2", "centre's_charge": 0.82, "centre's_neighbours": [{"atoms": "Si2–Si3", "group": "SiH₂(O), which leaves", "length_ang": 2.36, "bond_order": 0.92, "charge": 0.8}, {"atoms": "Si2–O1", "group": "O", "length_ang": 1.623, "bond_order": 0.87, "charge": -1.02, "hydrogen_bonds_accepted": 3, "angle_from_the_leaving_atom": 110}, {"atoms": "Si2–H11", "group": "H", "length_ang": 1.499, "bond_order": 0.88, "charge": -0.2, "angle_from_the_leaving_atom": 109}, {"atoms": "Si2–H12", "group": "H", "length_ang": 1.499, "bond_order": 0.89, "charge": -0.2, "angle_from_the_leaving_atom": 109}]}, {"point": "saddle 1", "what": "Between the two ends of its descents, Si2–O5 forms.", "unstable_mode_per_cm": "64i", "that_mode_mostly_changes": ["Si2–O5"], "free_energy_at_25_C_kJ_per_mol": {"ωB97M-V": 19.6, "PBE0-D3(BJ)": 22.6, "r²SCAN-D4": 16.9, "LC-ωPBE-D3(BJ)": 27.0, "CCSD(T)": 23.5, "ωB97M-V in C-PCM": 15.5}, "energy_without_thermal_terms_by_ωB97M-V_kJ_per_mol": -56.1, "centre": "Si2", "centre's_charge": 0.81, "centre's_neighbours": [{"atoms": "Si2–Si3", "group": "SiH₂(O), which leaves", "length_ang": 2.347, "bond_order": 0.94, "charge": 0.83}, {"atoms": "Si2–O1", "group": "OH", "length_ang": 1.712, "bond_order": 0.65, "charge": -0.94, "hydrogen_bonds_accepted": 0, "angle_from_the_leaving_atom": 99}, {"atoms": "Si2–O5", "group": "O(O)", "length_ang": 2.389, "bond_order": 0.19, "charge": -0.52, "hydrogen_bonds_accepted": 3, "angle_from_the_leaving_atom": 81}, {"atoms": "Si2–H11", "group": "H", "length_ang": 1.49, "bond_order": 0.89, "charge": -0.19, "angle_from_the_leaving_atom": 118}, {"atoms": "Si2–H12", "group": "H", "length_ang": 1.486, "bond_order": 0.89, "charge": -0.19, "angle_from_the_leaving_atom": 116}]}, {"point": "intermediate 1", "what": "an adduct", "molecules": "Si₂H₇O₄⁻ + 3 H₂O", "free_energy_at_25_C_kJ_per_mol": {"ωB97M-V": 2.9, "PBE0-D3(BJ)": 4.3, "r²SCAN-D4": -1.0, "LC-ωPBE-D3(BJ)": 9.6, "CCSD(T)": 7.2, "ωB97M-V in C-PCM": -4.7}, "energy_without_thermal_terms_by_ωB97M-V_kJ_per_mol": -73.9, "centre": "Si2", "centre's_charge": 0.84, "centre's_neighbours": [{"atoms": "Si2–Si3", "group": "SiH₂(O), which leaves", "length_ang": 2.355, "bond_order": 0.91, "charge": 0.75}, {"atoms": "Si2–O1", "group": "OH", "length_ang": 1.778, "bond_order": 0.54, "charge": -0.97, "hydrogen_bonds_accepted": 0, "angle_from_the_leaving_atom": 94}, {"atoms": "Si2–O5", "group": "O(O)", "length_ang": 1.959, "bond_order": 0.39, "charge": -0.51, "hydrogen_bonds_accepted": 2, "angle_from_the_leaving_atom": 90}, {"atoms": "Si2–H11", "group": "H", "length_ang": 1.495, "bond_order": 0.88, "charge": -0.21, "angle_from_the_leaving_atom": 118}, {"atoms": "Si2–H12", "group": "H", "length_ang": 1.493, "bond_order": 0.87, "charge": -0.2, "angle_from_the_leaving_atom": 120}]}, {"point": "saddle 2", "what": "Between the two ends of its descents, Si3–O5 forms, Si2–Si3 breaks, O5–O6 breaks and H20 moves from O8 to O6.", "unstable_mode_per_cm": "447i", "that_mode_mostly_changes": ["O5–O6", "Si3–O5"], "free_energy_at_25_C_kJ_per_mol": {"ωB97M-V": 29.9, "PBE0-D3(BJ)": 23.1, "r²SCAN-D4": -7.7, "LC-ωPBE-D3(BJ)": 57.6, "CCSD(T)": 25.5, "ωB97M-V in C-PCM": 20.8}, "energy_without_thermal_terms_by_ωB97M-V_kJ_per_mol": -46.8, "centre": "Si2", "centre's_charge": 1.0, "centre's_neighbours": [{"atoms": "Si2–Si3", "group": "SiH₂(O), which leaves", "length_ang": 2.406, "bond_order": 0.73, "charge": 0.77}, {"atoms": "Si2–O1", "group": "OH", "length_ang": 1.711, "bond_order": 0.64, "charge": -0.9, "hydrogen_bonds_accepted": 1, "angle_from_the_leaving_atom": 127}, {"atoms": "Si2–O5", "group": "O(O)", "length_ang": 1.745, "bond_order": 0.54, "charge": -0.61, "hydrogen_bonds_accepted": 0, "angle_from_the_leaving_atom": 76}, {"atoms": "Si2–H11", "group": "H", "length_ang": 1.496, "bond_order": 0.85, "charge": -0.23, "angle_from_the_leaving_atom": 121}, {"atoms": "Si2–H12", "group": "H", "length_ang": 1.56, "bond_order": 0.72, "charge": -0.29, "angle_from_the_leaving_atom": 81}], "other_changing_bonds": [{"atoms": "Si3–O5", "length_ang": 2.612, "bond_order": 0.15}, {"atoms": "O5–O6", "length_ang": 1.623, "bond_order": 0.8}]}, {"point": "the products' complex", "molecules": "Si₂H₅O₃⁻ + 4 H₂O", "free_energy_at_25_C_kJ_per_mol": {"ωB97M-V": -578.1, "PBE0-D3(BJ)": -558.4, "r²SCAN-D4": -575.7, "LC-ωPBE-D3(BJ)": -562.9, "CCSD(T)": -585.5, "ωB97M-V in C-PCM": -588.2}, "energy_without_thermal_terms_by_ωB97M-V_kJ_per_mol": -658.2, "centre": "Si2", "centre's_charge": 1.35, "centre's_neighbours": [{"atoms": "Si2–Si3", "group": "SiH₂(O)(O), which leaves", "length_ang": 3.133, "bond_order": 0, "charge": 1.38}, {"atoms": "Si2–O1", "group": "O", "length_ang": 1.6, "bond_order": 0.92, "charge": -1.04, "hydrogen_bonds_accepted": 3}, {"atoms": "Si2–O5", "group": "O(Si)", "length_ang": 1.665, "bond_order": 0.68, "charge": -1.03, "hydrogen_bonds_accepted": 0}, {"atoms": "Si2–H11", "group": "H", "length_ang": 1.489, "bond_order": 0.85, "charge": -0.23}, {"atoms": "Si2–H12", "group": "H", "length_ang": 1.492, "bond_order": 0.84, "charge": -0.24}]}], "barrier": {"at_25_C_kJ_per_mol": {"ωB97M-V": 32.3, "PBE0-D3(BJ)": 34.3, "r²SCAN-D4": 30.7, "LC-ωPBE-D3(BJ)": 58.0, "CCSD(T)": 27.3, "ωB97M-V in C-PCM": 32.3}, "range_over_the_methods_kJ_per_mol": 30.7, "that_range_as_percent_of_ωB97M-V's_barrier": 95, "by_ωB97M-V_it_runs": "from the reactants' complex to saddle 2", "its_parts_by_ωB97M-V_kJ_per_mol": {"energy_in_a_vacuum": 58.0, "the_continuum": -28.8, "zero_point_energy": -2.4, "thermal_enthalpy": -2.1, "minus_T_times_entropy": 7.5}, "the_same_rise_by_the_structures'_B3LYP-D4_kJ_per_mol": 42.5}, "rates": [{"celsius": 25, "barrier_by_ωB97M-V_kJ_per_mol": 32.3, "log10_of_the_rate_per_second_with_1_mol_per_L_of_etchant": {"ωB97M-V": 7.1, "PBE0-D3(BJ)": 6.8, "r²SCAN-D4": 7.4, "LC-ωPBE-D3(BJ)": 2.6, "CCSD(T)": 8.0, "ωB97M-V in C-PCM": 7.1}, "log10_of_the_dilute_rate_constant_from_the_separate_reactants_by_ωB97M-V_L_per_mol_s": 7.6}, {"celsius": 80, "barrier_by_ωB97M-V_kJ_per_mol": 41.8, "log10_of_the_rate_per_second_with_1_mol_per_L_of_etchant": {"ωB97M-V": 6.7, "PBE0-D3(BJ)": 7.7, "r²SCAN-D4": 8.3, "LC-ωPBE-D3(BJ)": 2.6, "CCSD(T)": 7.3, "ωB97M-V in C-PCM": 8.0}}], "other_minima": [{"point": "intermediate 2", "what": "an intermediate with the bond whole", "molecules": "Si₂H₇O₄⁻ + 3 H₂O", "free_energy_at_25_C_kJ_per_mol": {"ωB97M-V": 2.0, "PBE0-D3(BJ)": 3.3, "r²SCAN-D4": -2.2, "LC-ωPBE-D3(BJ)": 8.7, "CCSD(T)": 6.6, "ωB97M-V in C-PCM": -5.4}, "energy_without_thermal_terms_by_ωB97M-V_kJ_per_mol": -74.3, "centre": "Si2", "centre's_charge": 0.74, "centre's_neighbours": [{"atoms": "Si2–Si3", "group": "SiH₂(O)(O), which leaves", "length_ang": 2.355, "bond_order": 0.9, "charge": 0.84}, {"atoms": "Si2–O1", "group": "OH", "length_ang": 1.682, "bond_order": 0.71, "charge": -0.92, "hydrogen_bonds_accepted": 1, "angle_from_the_leaving_atom": 114}, {"atoms": "Si2–H11", "group": "H", "length_ang": 1.492, "bond_order": 0.92, "charge": -0.17, "angle_from_the_leaving_atom": 111}, {"atoms": "Si2–H12", "group": "H", "length_ang": 1.496, "bond_order": 0.92, "charge": -0.18, "angle_from_the_leaving_atom": 111}]}], "ways_into_side_wells": [{"from": "the reactants' complex", "to": "intermediate 2", "point": "saddle 3", "what": "Between the two ends of its descents, Si3–O5 forms, H10 moves from O7 to O1 and H17 moves from O5 to O7.", "unstable_mode_per_cm": "718i", "that_mode_mostly_changes": ["O7–H17", "O5–H17"], "free_energy_at_25_C_kJ_per_mol": {"ωB97M-V": 30.7, "PBE0-D3(BJ)": 24.2, "r²SCAN-D4": 17.4, "LC-ωPBE-D3(BJ)": 32.1, "CCSD(T)": 38.3, "ωB97M-V in C-PCM": 26.1}, "energy_without_thermal_terms_by_ωB97M-V_kJ_per_mol": -34.2, "centre": "Si2", "centre's_charge": 0.8, "centre's_neighbours": [{"atoms": "Si2–Si3", "group": "SiH₂(O), which leaves", "length_ang": 2.358, "bond_order": 0.92, "charge": 0.81}, {"atoms": "Si2–O1", "group": "OH", "length_ang": 1.664, "bond_order": 0.76, "charge": -0.93, "hydrogen_bonds_accepted": 1, "angle_from_the_leaving_atom": 111}, {"atoms": "Si2–H11", "group": "H", "length_ang": 1.491, "bond_order": 0.9, "charge": -0.17, "angle_from_the_leaving_atom": 111}, {"atoms": "Si2–H12", "group": "H", "length_ang": 1.489, "bond_order": 0.92, "charge": -0.17, "angle_from_the_leaving_atom": 110}], "other_changing_bonds": [{"atoms": "O1–H10", "length_ang": 1.038, "bond_order": 0.64}, {"atoms": "Si3–O5", "length_ang": 2.885, "bond_order": 0.07}, {"atoms": "O5–H17", "length_ang": 1.2, "bond_order": 0.44}, {"atoms": "O7–H10", "length_ang": 1.511, "bond_order": 0.21}, {"atoms": "O7–H17", "length_ang": 1.225, "bond_order": 0.43}]}], "net_reaction": {"about": "That bond's reaction with the neutral reagent, between separate molecules in the continuum with no explicit water, each at 1 mol/L but for water, which is pure. The path's own products may differ from these, as by taking up water. Against eight measured equilibria, ωB97M-V's net reactions are 28 kJ/mol (109%) too favourable for the four in which HF replaces a borate's OH, and 6 (47%) off on average for the rest.", "smiles": "OO + O[SiH2][SiH2]O >> O + O[SiH2]O[SiH2]O", "free_energy_at_25_C_kJ_per_mol": {"ωB97M-V": -570.7, "PBE0-D3(BJ)": -543.8, "r²SCAN-D4": -560.0, "LC-ωPBE-D3(BJ)": -557.8, "CCSD(T)": -580.9, "ωB97M-V in C-PCM": -573.0}, "energy_without_thermal_terms_by_ωB97M-V_kJ_per_mol": -589.8}, "other_saddles_or_held_points": {"about": "These are the structures' own B3LYP-D4 energies, with no thermal terms, above the reactants' complex. None is on the paths above.", "list": [{"between": ["the products' complex", "intermediate 2"], "is_a_saddle": true, "energy_kJ_per_mol": 48.5, "changing_bonds_ang": ["Si–Si 2.46", "Si–O 2.58", "O–O 1.58"]}]}, "starts_in_the_search": 8234, "series": ["SiH₂(OH) bound to a substituted Si, in which what changes is the group that leaves", "SiH₂(OH)–SiH₂OH with each etchant"], "structures_ang": {"the separate cluster": ["O 0.184 1.760 1.407", "Si 0.447 0.121 1.236", "Si -0.037 -0.640 -0.936", "O -1.644 -0.289 -1.219", "H 0.622 2.364 0.788", "H -0.447 -0.508 2.238", "H 1.857 -0.229 1.565", "H 0.211 -2.105 -1.042", "H 0.825 0.032 -1.949", "H -2.019 -0.505 -2.087"], "the reactants' complex": ["O -0.043 -0.290 1.063", "Si -0.920 0.975 1.580", "Si -1.372 2.421 -0.229", "O 0.022 2.743 -1.086", "O 2.174 0.077 -0.187", "O 1.787 0.704 -1.429", "O 0.671 -1.337 -2.722", "O 0.739 -2.198 2.737", "O -1.112 -1.839 -0.766", "H 1.284 -0.039 0.311", "H -2.221 0.555 2.193", "H -0.211 1.751 2.649", "H -1.907 3.749 0.184", "H -2.397 1.822 -1.139", "H 0.656 1.991 -1.208", "H 1.407 -0.058 -1.961", "H 0.007 -1.612 -2.033", "H 1.283 -2.085 -2.800", "H 0.452 -1.460 2.124", "H 1.537 -1.861 3.170", "H -0.722 -1.267 -0.032", "H -1.114 -2.742 -0.417"], "saddle 1": ["O -1.933 2.791 1.654", "Si -1.027 1.636 0.773", "Si 0.780 2.986 0.126", "O 1.996 1.984 -0.417", "O 0.217 0.025 -0.477", "O -0.139 0.133 -1.887", "O 2.305 -1.788 -0.555", "O 0.671 -4.081 -0.084", "O -1.206 -2.119 0.176", "H -2.785 2.496 2.010", "H -1.985 1.196 -0.279", "H -0.726 0.576 1.771", "H 1.301 3.796 1.262", "H 0.399 3.961 -0.938", "H 1.572 1.088 -0.517", "H -1.074 0.405 -1.848", "H 1.849 -2.646 -0.426", "H 1.569 -1.129 -0.532", "H 0.466 -4.578 -0.890", "H -0.074 -3.433 0.015", "H -1.505 -2.008 1.090", "H -0.671 -1.292 -0.026"], "intermediate 1": ["O -3.188 1.193 0.642", "Si -1.748 0.491 -0.130", "Si -0.232 1.816 1.091", "O 1.360 1.691 0.565", "O -0.257 -0.533 -0.883", "O 0.644 0.267 -1.698", "O -1.136 -2.369 -2.662", "O 1.254 -2.083 0.666", "O 2.814 -0.195 1.811", "H -3.356 2.116 0.402", "H -2.072 0.918 -1.525", "H -2.108 -0.875 0.353", "H -0.271 1.463 2.544", "H -0.583 3.266 1.011", "H 1.945 1.045 1.049", "H 1.101 0.813 -1.014", "H -1.775 -1.902 -3.220", "H -0.825 -1.685 -2.013", "H 0.685 -1.519 0.066", "H 1.700 -2.711 0.078", "H 2.330 -0.959 1.398", "H 3.718 -0.248 1.468"], "saddle 2": ["O -2.153 -0.968 -0.800", "Si -0.671 -1.824 -0.804", "Si 1.462 -1.017 -1.569", "O 2.712 -0.373 -0.668", "O -0.030 -0.967 0.575", "O -0.952 -0.842 1.904", "O 2.165 1.832 0.850", "O -0.391 1.778 1.842", "O -1.916 1.811 -0.551", "H -2.705 -1.161 -1.573", "H -0.807 -3.188 -0.205", "H -0.789 -2.235 -2.304", "H 2.090 -2.174 -2.278", "H 1.082 -0.035 -2.639", "H 2.490 0.412 -0.105", "H -0.390 -1.339 2.522", "H 2.214 2.618 0.285", "H 1.250 1.846 1.226", "H -0.622 2.252 2.654", "H -0.618 0.822 2.002", "H -2.010 0.836 -0.645", "H -1.410 1.917 0.281"], "the products' complex": ["O -0.613 -0.403 -1.010", "Si 0.750 -0.310 -1.842", "Si 2.586 0.897 0.391", "O 2.312 0.178 1.838", "O 2.071 -0.005 -0.875", "O -1.305 1.537 0.660", "O -0.782 -2.207 0.907", "O -3.019 -0.566 -2.140", "O -0.230 -0.108 2.610", "H -1.036 0.844 -0.017", "H 1.087 -1.581 -2.541", "H 0.713 0.788 -2.853", "H 4.053 1.041 0.281", "H 1.911 2.219 0.334", "H 1.368 0.075 2.157", "H -0.738 2.300 0.477", "H -1.693 -2.536 0.918", "H -0.743 -1.558 0.137", "H -2.109 -0.492 -1.732", "H -3.472 0.248 -1.878", "H -0.651 0.582 2.042", "H -0.461 -0.943 2.135"], "intermediate 2": ["O -2.177 -0.077 -0.790", "Si -1.818 1.150 0.303", "Si 0.472 1.685 0.439", "O 0.211 3.082 1.512", "O 0.919 0.137 -0.657", "O 0.322 0.168 -1.984", "O -1.996 -2.592 0.139", "O 0.690 -2.336 0.303", "O 3.560 -0.038 -1.239", "H -2.172 -1.007 -0.432", "H -2.626 2.325 -0.135", "H -2.356 0.760 1.644", "H 1.041 2.551 -0.630", "H 1.364 0.936 1.382", "H -0.049 2.844 2.414", "H -0.622 -0.039 -1.781", "H -1.006 -2.587 0.240", "H -2.343 -2.692 1.039", "H 1.179 -2.911 -0.304", "H 0.793 -1.413 -0.069", "H 4.017 0.019 -0.387", "H 2.597 0.035 -1.008"], "saddle 3": ["O 1.834 -0.092 0.103", "Si 0.954 -1.139 -0.844", "Si -1.365 -0.826 -0.550", "O -2.020 -0.083 -1.900", "O -0.451 -1.989 1.927", "O -1.525 -1.583 2.818", "O 1.418 -0.583 2.565", "O 1.071 2.481 -0.429", "O -0.571 2.122 -2.596", "H 1.712 -0.231 1.125", "H 1.351 -2.549 -0.563", "H 1.337 -0.842 -2.252", "H -1.641 0.049 0.628", "H -2.138 -2.085 -0.420", "H -1.534 0.724 -2.208", "H -1.928 -0.834 2.340", "H 0.460 -1.294 2.285", "H 1.063 0.204 3.003", "H 0.533 2.769 0.324", "H 1.389 1.576 -0.184", "H 0.038 2.274 -1.829", "H 0.013 1.930 -3.344"]}, "run_times": ["search by a learned potential (OrbMol-v2) plus a model of solvation, 4 runs (11 to 22 atoms): 68 to 1,043 s each on 16 vCPUs (AMD EPYC, Intel Xeon).", "convergence of saddles, with the descents to their ends, by B3LYP-D4 in C-PCM water, in PySCF, 4 runs (22 atoms): 342 to 694 s each on 8 vCPUs (AMD EPYC, Intel Xeon).", "relaxation of the lowest candidates by B3LYP-D4 in C-PCM water, in PySCF, 4 runs (22 atoms): 238 to 413 s each on 8 vCPUs (AMD EPYC, Intel Xeon).", "vibrations by B3LYP-D4 in C-PCM water, in PySCF, 7 runs (22 atoms): 387 to 674 s each on 16 vCPUs (AMD EPYC).", "def2-TZVPD single points in PySCF, in four functionals in SMD water, and in ωB97M-V also in C-PCM and a vacuum, 14 runs (3 to 22 atoms): 18 to 823 s each on 4 vCPUs (AMD EPYC, Intel Xeon).", "search by a learned potential (OrbMol-v2) plus a model of solvation, 3 runs (3 to 10 atoms): 10 to 201 s each on 4 vCPUs (AMD EPYC, Intel Xeon).", "relaxation of the lowest candidates by B3LYP-D4 in C-PCM water, in PySCF, 6 runs (3 to 12 atoms): 17 to 139 s each on 4 vCPUs (AMD EPYC).", "vibrations by B3LYP-D4 in C-PCM water, in PySCF, 6 runs (3 to 12 atoms): 7 to 207 s each on 4 vCPUs (AMD EPYC, Intel Xeon).", "search by a learned potential (OrbMol-v2) plus a model of solvation, with no result as it stopped with an error: 42 s on 16 vCPUs (Intel Xeon)."]}